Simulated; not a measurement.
{"formula": "La2Rh3PdAs4", "space_group": "P-4m2", "property": "magnetic ground state among collinear orders", "method": {"name": "r²SCAN", "program": "dft", "known_error": "On metals with no moment on V to Ni or in an f shell in our tests, it told rightly whether a magnet has a net moment or is an antiferromagnet in 4 of 7, gave moments to 7 of 18 that have no magnetic order, and made weak magnets' moments several times too large. Its competing phases and elements may have used any of our builds. Put on one zero, their energies agreed within 0.13 meV per atom in nine of ten, but about one magnetic run in fifty ended in another state."}, "notes": ["The moments are spins alone, and a site's is that within a sphere whose radius is about 0.4 of its atom's shortest bond.", "A label such as Rh1 counts that element's sites, in the structure's order."], "caution": "Some of these results are doubtful; see the notes after them.", "values": {"magnetic_order": "ferromagnetic", "kind_of_order_is_decided_in_this_method": false, "net_moment_μB_per_formula_unit": 0.21, "magnetisation_T": 0.013, "site_moments_μB": {"Rh1": 0.14, "Pd": 0.03}, "spin_polarisation_at_fermi_level_percent": -3, "list_of_orders": [{"order": "parallel spins", "energy_meV_per_magnetic_atom": -2.9}, {"order": "no moments", "energy_meV_per_magnetic_atom": 0}]}, "structure": {"cell": {"a": 4.389, "c": 9.805}, "sites": [["La", "2g", 0, 0.5, 0.2542], ["Rh", "1a", 0, 0, 0], ["Rh", "2g", 0, 0.5, 0.6127], ["Pd", "1b", 0.5, 0.5, 0], ["As", "1c", 0.5, 0.5, 0.5], ["As", "1d", 0, 0, 0.5], ["As", "2g", 0, 0.5, 0.8636]], "relaxed_in": "r²SCAN", "starting_structure": "a calculated one from the Alexandria database"}, "ground_state": {"method": "r²SCAN", "program": "dft", "energy_above_hull_meV_per_atom": 18}, "notes_on_the_results": {"notes": ["By their coarse meshes of k-points, the list's energies can be several meV off.", "The polarisation is averaged over about 0.1 eV, and is negative since it favours the minority spin.", "The magnetic order is undecided, since the lowest states are too close to rank with confidence. The values are for one of them. DFT often gives a metal weak moments that the real one lacks, so this one's may not be real.", "No state is clearly lower than this one, of those found from eight collinear starts. The list's distances and energies, per magnetic atom, are from rougher runs with fewer k-points, on the structure relaxed from parallel spins. With the two compared states relaxed and with the full k-points, the best other state lies 1.8 meV per magnetic atom higher. One rougher run, whose opposed spins are slight within the atomic spheres, ended 1.7 meV per magnetic atom above parallel spins, and isn't counted among the other states. The atoms that count as magnetic here are 1/3 of the Rh."]}}